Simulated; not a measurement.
{"formula": "Ba2(CO3)F2", "space_group": "Pbcn", "property": "band gap", "method": {"name": "HSE06, without phonons or spin–orbit coupling, but for the values that name the coupling", "program": "dft"}, "structure": {"cell": {"a": 8.36, "b": 8.653, "c": 7.101}, "sites": [["Ba", "8d", 0.1874, 0.1613, 0.0359], ["C", "4c", 0, 0.5152, 0.25], ["O", "4c", 0, 0.6652, 0.25], ["O", "8d", 0.1283, 0.4412, 0.2067], ["F", "8d", 0.1186, 0.1185, 0.4063]], "relaxed_in": "r²SCAN", "starting_structure": "a guess, made by putting other elements into another crystal's structure, and relaxing or resizing it with learned potentials"}, "values": {"band_gap_eV": 6.85, "gap_type": "direct", "valence_top_at": "Γ", "conduction_bottom_at": "Γ", "least_direct_gap_eV": 6.85, "band_gap_with_spin_orbit_eV": 6.85}, "ground_state": {"method": "r²SCAN", "program": "dft", "energy_above_hull_meV_per_atom": 9, "band_gap_eV": 5.62, "magnetic_order": "none"}, "notes_on_the_results": {"notes": ["Spin–orbit coupling doesn't change the gap in r²SCAN on this structure, and so is taken not to change HSE06's."], "on_the_method": {"known_error": "In our tests on 19 crystals other than halides to which it gave over 6 eV, HSE06 missed the measured gap, mostly an edge of absorption, by 0.65 eV on average, and was usually too narrow."}}, "run_times": {"this_property": ["HSE06 single point with band energies (32 atoms, 3×3×3 k-mesh, bands at 7 k-points): 39 s on 16 vCPUs (AMD EPYC).", "r²SCAN+SOC single point with band energies (32 atoms, 24 k-points, with a search for the band edges over many further k-points): 43 s on 16 vCPUs (AMD EPYC).", "Together these used 22 vCPU-minutes.", "Of these, the runs added for a study of the band edges with spin–orbit coupling (methods run: r²SCAN+SOC) used 11 vCPU-minutes.", "A calculation may also rest on runs that weren't added for it."]}}